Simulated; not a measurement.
{"formula": "Y4ScMg", "space_group": "P4/mmm", "property": "magnetic ground state among collinear orders", "method": {"name": "r²SCAN", "program": "dft", "known_error": "On metals with no moment on V to Ni or in an f shell in our tests, it told rightly whether a magnet has a net moment or is an antiferromagnet in 4 of 7, gave moments to 7 of 18 that have no magnetic order, and made weak magnets' moments several times too large. Its competing phases and elements may have used any of our builds. Put on one zero, their energies agreed within 0.13 meV per atom in nine of ten, but about one magnetic run in fifty ended in another state."}, "notes": ["The moments are spins alone, and a site's is that within a sphere whose radius is about 0.4 of its atom's shortest bond.", "A label such as Y1 counts that element's sites, in the structure's order.", "r²SCAN can give a metal moments that are too large, or that the real one lacks, and can choose the wrong order."], "caution": "Some of these results are doubtful; see the notes after them.", "structure": {"cell": {"a": 3.668, "c": 13.536}, "sites": [["Y", "2g", 0, 0, 0.3453], ["Y", "2h", 0.5, 0.5, 0.1666], ["Sc", "1a", 0, 0, 0], ["Mg", "1d", 0.5, 0.5, 0.5]], "relaxed_in": "r²SCAN", "starting_structure": "a calculated one from the Alexandria database"}, "values": {"magnetic_order": "ferrimagnetic", "kind_of_order_is_decided_in_this_method": true, "net_moment_μB_per_formula_unit": 0.35, "magnetisation_T": 0.023, "site_moments_μB": {"Y1": 0.31, "Y2": 0.07, "Sc": -0.74}, "spin_polarisation_at_fermi_level_percent": -8, "list_of_orders": [{"order": "the ground state's order (spins opposed in none of the Y1–Y1 pairs at 3.67 Å, none of the Sc–Sc pairs at 3.67 Å, none of the Y1–Y1 pairs at 4.19 Å and all of the Sc–Y1 pairs at 4.67 Å)", "energy_meV_per_magnetic_atom": 0}, {"order": "spins opposed in none of the Y1–Y1 pairs at 3.67 Å, none of the Sc–Sc pairs at 3.67 Å, all of the Y1–Y1 pairs at 4.19 Å and all of the Sc–Y1 pairs at 4.67 Å", "energy_meV_per_magnetic_atom": 7.2}, {"order": "spins opposed in half of the Y1–Y1 pairs at 3.67 Å, half of the Sc–Sc pairs at 3.67 Å, none of the Y1–Y1 pairs at 4.19 Å and none of the Sc–Y1 pairs at 4.67 Å (0.2 μB on Y and 0.4 μB on Sc)", "energy_meV_per_magnetic_atom": 149}]}, "ground_state": {"method": "r²SCAN", "program": "dft", "energy_above_hull_meV_per_atom": 45}, "notes_on_the_results": {"notes": ["By their coarse meshes of k-points, the list's energies can be several meV off.", "The polarisation is averaged over about 0.1 eV, and is negative since it favours the minority spin.", "The largest moments, on Sc, are outweighed by an opposed spin that is spread over the other atoms and between them.", "This is the lowest state found from 14 collinear starts. The list's distances and energies, per Sc, are from rougher runs with fewer k-points, on the structure relaxed from parallel spins. Some spins of a parallel start turned over by themselves, so there is no relaxed parallel state to compare with. The list leaves out further states, from +158 up."]}}